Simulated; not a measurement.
{"formula": "CeYbSe3", "space_group": "Cmcm", "property": "magnetic ground state among collinear orders", "method": {"name": "r²SCAN+rVV10", "program": "dft", "known_error": "On compounds of Ce, Yb and the actinides in our tests, it told rightly whether a magnet has a net moment or is an antiferromagnet in 29 of 41, and gave moments to 30 of 43 that have no magnetic order. Its competing phases and elements may have used any of our builds. Put on one zero, their energies agreed within 0.13 meV per atom in nine of ten, but about one magnetic run in fifty ended in another state."}, "notes": ["The moments are spins alone, and a site's is that within a sphere whose radius is about 0.4 of its atom's shortest bond.", "r²SCAN leaves the 4f electron of trivalent Ce at the Fermi level, which can make an insulator a metal. A partly filled 4f shell has several states in r²SCAN, and a calculation can end in one that is up to 0.1 eV per atom above the lowest. r²SCAN binds trivalent Yb too weakly, by about 0.6 eV for each Yb atom beyond its usual error, and divalent YbCl₂ by 0.4, in our tests against measurement. It also puts Yb's filled 4f levels too high, which narrows the gap of a compound of divalent Yb or closes it.", "r²SCAN+rVV10 can give a metal moments that are too large, or that the real one lacks, and can choose the wrong order.", "The moment on Ce is the spin alone, without the orbital moment, which opposes the spin and is usually larger."], "caution": "Some of these results are doubtful; see the notes after them.", "values": {"magnetic_order": "antiferromagnetic", "kind_of_order_is_decided_in_this_method": true, "net_moment_μB_per_formula_unit": 0.0, "site_moments_μB": {"Ce": [0.74, -0.74], "Yb": [0.56, -0.56]}, "list_of_orders": [{"order": "spins opposed in all of the Ce–Ce pairs at 4.04 Å, all of the Ce–Yb pairs at 4.11 Å, half at 4.57 Å and none at 5.76 Å", "energy_meV_per_magnetic_atom": -19.4}, {"order": "the ground state's order (spins opposed in all of the Ce–Ce pairs at 4.04 Å, none of the Ce–Yb pairs at 4.11 Å, half at 4.57 Å and all at 5.76 Å)", "energy_meV_per_magnetic_atom": -19.2}, {"order": "spins opposed in all of the Ce–Ce pairs at 4.04 Å, half of the Ce–Yb pairs at 4.11 Å, half at 4.57 Å and half at 5.76 Å", "energy_meV_per_magnetic_atom": -18.8}, {"order": "Ce opposed to Yb (spins opposed in none of the Ce–Ce pairs at 4.04 Å, all of the Ce–Yb pairs at 4.11 Å, all at 4.57 Å and all at 5.76 Å) with another filling of the orbitals", "energy_meV_per_magnetic_atom": -11.6}, {"order": "Ce opposed to Yb (spins opposed in none of the Ce–Ce pairs at 4.04 Å, all of the Ce–Yb pairs at 4.11 Å, all at 4.57 Å and all at 5.76 Å)", "energy_meV_per_magnetic_atom": 0}]}, "structure": {"cell": {"a": 4.026, "b": 13.192, "c": 9.843}, "sites": [["Ce", "4c", 0, 0.2508, 0.25], ["Yb", "4a", 0, 0, 0], ["Se", "4c", 0, 0.9083, 0.25], ["Se", "8f", 0, 0.3548, 0.5666]], "relaxed_in": "r²SCAN+rVV10", "starting_structure": "a measured one from the Crystallography Open Database"}, "ground_state": {"method": "r²SCAN+rVV10", "program": "dft", "energy_above_hull_meV_per_atom": 11}, "notes_on_the_results": {"notes": ["By their coarse meshes of k-points, the list's energies can be several meV off.", "One compound that might be among its lowest competing phases, Ce₄Yb₁₁Se₂₂ (from the Materials Project, space group C2/m, with 37 atoms in its primitive cell), went uncalculated, so the energy above the hull may be too low.", "Spins are opposed in all of the Ce–Ce pairs at 4.03 Å and in all of the Yb–Yb pairs at 4.03 Å. The spins form (110) layers 1.0 to 1.9 Å apart, three up and three down. The pairs that Se bridges at over 140° are Ce–Se–Yb at 5.76 Å (156°), all opposed.", "This is the lowest state found from 12 collinear starts. The list's distances and energies, per Ce or Yb atom, are from rougher runs with fewer k-points, on the structure relaxed from parallel spins. With the two compared states relaxed and with the full k-points, this state lies 20 meV per Ce or Yb atom below the state that parallel spins led to. The order that is lowest in the list has no final run to set against this one, so the pattern of the opposed spins is in doubt. Some spins of a parallel start turned over by themselves, so there is no relaxed parallel state to compare with. One of the rougher runs did end with its spins parallel, at −5.7 on the list's scale. The list leaves out further states, from −11.7 up.", "In its magnetic order, a distortion strains the crystal by up to 0.2% and shifts atoms by up to 0.02 Å, which is averaged out in the structure that is given.", "Its bands and formation energy have no values with spin–orbit coupling, since the run with it ended with other moments than the run without, which may or may not be the coupling's doing.", "The sizes of their spin moments in μB with the coupling, and in brackets without it, are: Ce 0.73 (0.74), Yb 0.46 (0.56).", "With an open 4f shell on Yb, the crystal may really have a gap: in our tests r²SCAN left none in NaYbS₂, to which HSE06 gave 2.2 eV."]}}